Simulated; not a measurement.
{"formula": "Pb5Zr3Ti2O15", "space_group": "R3m", "property": "lattice thermal conductivity", "of": {"temperature_K": 300}, "method": {"name": "harmonic phonons by finite displacements in r²SCAN", "program": "Our DFT code for the forces and phonopy 4.13 for the interpolation, with our own scripts for the force constants and sums", "known_error": "In our tests of r²SCAN, 11 of 136 crystals with a measured structure had an imaginary mode, and in 7 crystals whose lowest mode was at 20i to 73i cm⁻¹, VASP's lay within 9 cm⁻¹ of it."}, "notes": ["Wavevectors q are in the reciprocal axes of the conventional cell.", "The vibrations are calculated without spin–orbit coupling, which can shift them with such heavy atoms.", "The remaining notes are on the crystal's structure and ground state.", "In a wide-gap oxide of Ti, V, Nb, Ta, Mo or W, the gap in r²SCAN is typically 0 to 15% below the measured edge of absorption, by our tests.", "With spin–orbit coupling a gap in r²SCAN is usually too narrow, so it needn't be nearer the real one than the gap without."], "caution": "Some of these results are doubtful; see the notes after them.", "values": {"conductivity_W_per_m_K": null}, "structure": {"cell": {"a": 5.77, "c": 35.955}, "sites": [["Pb", "3a", 0, 0, 0], ["Pb", "3a", 0, 0, 0.1932], ["Pb", "3a", 0, 0, 0.3977], ["Pb", "3a", 0, 0, 0.5971], ["Pb", "3a", 0, 0, 0.7919], ["Zr", "3a", 0, 0, 0.2868], ["Zr", "3a", 0, 0, 0.6895], ["Zr", "3a", 0, 0, 0.8849], ["Ti", "3a", 0, 0, 0.0899], ["Ti", "3a", 0, 0, 0.487], ["O", "9b", 0.1657, 0.8343, 0.511], ["O", "9b", 0.1689, 0.8311, 0.1141], ["O", "9b", 0.1742, 0.8258, 0.9124], ["O", "9b", 0.1749, 0.8251, 0.315], ["O", "9b", 0.177, 0.823, 0.7174]], "relaxed_in": "r²SCAN", "starting_structure": "a calculated one from the Materials Project"}, "ground_state": {"method": "r²SCAN", "program": "our DFT code", "energy_above_hull_meV_per_atom": 38, "magnetic_order": "none"}, "notes_on_the_results": {"notes": ["No conductivity was calculated, since the Boltzmann equation needs every phonon to be real.", "There are imaginary modes at 4 of the 4 wavevectors that were calculated. The lowest calculated mode is 42i cm⁻¹ at q = (0, 0, 3/2). It has 100% of its kinetic energy on O, and moves the atoms mostly perpendicular to c. O moves furthest. So the crystal would distort at 0 K, unless zero-point motion prevents it. Heat can make such a structure stable, which harmonic phonons can't show.", "The remaining notes are on the crystal's structure and ground state.", "Another structure of this formula, one from the Materials Project in space group Cm, lies 7 meV per atom below the crystal."]}, "run_times": {"this_property": ["Our DFT code, r²SCAN single point (25 atoms, 128 k-points): 46 s on 4 vCPUs (AMD EPYC).", "Our DFT code, r²SCAN single point, 152 runs: from 25 s (25 atoms, 128 k-points) to 1.9 min (50 atoms, 64 k-points) on 16 vCPUs, summing to 2.3 h.", "Our DFT code, r²SCAN DFPT permittivity and Born charges with their ground state (25 atoms, 32 k-points, further k-points of its own for the field's response): 34 s on 16 vCPUs (AMD EPYC).", "phonopy, phonon spectrum and thermal properties from given force constants (25 atoms): 8 s on 4 vCPUs (AMD EPYC).", "phonopy, phonon density of states from given force constants (25 atoms): 4 s on 4 vCPUs (AMD EPYC).", "Together these used 37 vCPU-hours."]}}